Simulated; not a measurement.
{"material": "amorphous Ta₆₇Ga₁₉Ba₁₄ oxide", "nominal_atomic_percent": {"Ba": 4.52, "Ga": 6.13, "O": 67.74, "Ta": 21.61}, "how_its_cells_were_made": "The learned potential PET-MAD-S 1.6 cooled 6 melts of about 101 atoms (starting temperature 3900 to 4500 K) at 85 to 99 K/ps, with its pressure corrected to DFT's, to 45% of their starting temperature, and then to 300 K in a few ps. VASP, in r²SCAN+rVV10 without spin, then relaxed each glass's atoms and volume at 0 K. Springs kept the hot anions from pairing. So fast a quench leaves more disorder than a real glass has, and the composition may really crystallise or unmix.", "cell": "Number 4 of 6. One cell's values scatter about the glass's.", "atoms_in_the_cell": {"Ba": 4, "Ga": 7, "O": 67, "Ta": 21}, "structure": {"method": "A learned potential's quench, last relaxed in r²SCAN+rVV10 by our DFT code.", "cubic_cell_side_angstrom": 11.106, "positions_angstrom": {"Ba": [[5.94, 10.53, 8.52], [2.1, 8.5, 5.71], [7.55, 3.05, 9.04], [8.51, 6.69, 10.52]], "Ga": [[4.04, 5.08, 6.42], [1.53, 6.0, 10.72], [1.8, 1.07, 4.95], [6.48, 3.43, 3.97], [6.15, 9.21, 1.97], [10.81, 5.68, 7.99], [9.39, 10.74, 8.13]], "O": [[9.43, 6.87, 7.74], [4.2, 5.51, 2.38], [10.88, 5.38, 0.19], [8.31, 9.31, 7.64], [9.56, 6.32, 2.19], [4.44, 9.46, 6.53], [1.44, 7.85, 0.6], [6.52, 2.38, 5.48], [4.78, 8.17, 1.32], [0.63, 2.55, 4.97], [5.22, 9.84, 3.56], [9.97, 8.81, 10.74], [5.18, 2.98, 2.67], [9.13, 2.83, 6.18], [7.71, 9.28, 1.02], [2.56, 5.91, 5.59], [3.0, 3.53, 6.43], [4.28, 5.96, 7.95], [7.87, 0.93, 7.56], [1.84, 4.83, 1.43], [0.77, 10.72, 4.56], [9.07, 0.2, 4.36], [5.24, 4.9, 5.02], [10.17, 0.54, 6.67], [0.32, 4.45, 6.71], [0.6, 6.93, 9.17], [0.97, 2.27, 0.18], [0.75, 10.43, 11.0], [10.41, 8.85, 5.83], [9.94, 0.9, 1.38], [3.55, 1.64, 1.3], [5.65, 1.48, 10.2], [2.82, 9.19, 2.95], [4.17, 3.92, 0.17], [4.49, 7.57, 4.64], [10.99, 2.29, 8.63], [2.76, 1.13, 9.48], [6.66, 7.55, 2.99], [4.55, 1.08, 7.16], [6.3, 5.3, 9.85], [3.38, 0.77, 4.11], [9.42, 3.12, 11.04], [6.91, 7.76, 5.89], [7.98, 2.48, 3.35], [5.43, 11.08, 1.63], [8.69, 8.56, 4.1], [8.95, 0.03, 9.88], [3.33, 10.21, 0.46], [9.08, 6.24, 5.22], [4.42, 3.41, 8.66], [1.55, 4.45, 9.62], [1.71, 0.09, 2.06], [10.31, 3.49, 2.36], [3.36, 6.45, 10.53], [2.55, 3.61, 3.64], [2.46, 8.95, 9.44], [1.73, 1.29, 6.82], [5.28, 8.47, 9.79], [7.07, 3.18, 0.84], [10.32, 9.77, 2.13], [11.04, 9.78, 8.32], [9.79, 4.6, 9.03], [0.52, 8.31, 3.45], [6.84, 10.65, 5.61], [7.09, 5.21, 3.47], [0.5, 5.46, 3.93], [7.59, 0.82, 0.98]], "Ta": [[3.83, 8.39, 10.8], [5.7, 9.16, 5.3], [1.16, 9.22, 1.95], [11.05, 3.5, 10.1], [3.27, 2.06, 7.81], [10.82, 2.28, 6.72], [8.81, 7.98, 6.39], [9.13, 10.44, 0.52], [2.06, 0.75, 0.09], [7.93, 1.2, 5.69], [3.5, 3.75, 1.94], [5.3, 6.26, 3.64], [0.58, 8.85, 9.72], [1.55, 4.41, 5.09], [8.4, 6.71, 3.6], [5.79, 1.75, 0.85], [4.53, 5.05, 9.62], [0.01, 5.06, 2.12], [3.69, 10.87, 2.56], [8.74, 2.34, 1.6], [10.24, 9.87, 4.13]]}}, "density": {"method": "The volume that VASP's r²SCAN+rVV10 gave after the learned potential's quench.", "known_error": "It was 4% from the measured density (root mean square) in 45 oxide glasses and dense films.", "g_per_cm3": 7.16}, "thermal_conductivity": {"method": "Calculated by the harmonic theory of Allen and Feldman, in r²SCAN+rVV10 without spin, by our plane-wave PAW DFT code. That relaxed the cell's atoms again at its volume, to 0.003 eV/Å, and found its force constants by perturbation theory, at 500 eV and Γ. They were interpolated to 4×4×4 wavevectors, with the long-ranged forces of the Born charges. A mode's diffusivity sums its couplings to the others by the heat flux, and we gave that sum's delta function a Gaussian's standard deviation of 1.1 meV, which is four spacings of the lower half of the modes. The modes have Bose–Einstein statistics, and the structure is frozen at every temperature. Anharmonicity, the long free paths of sound waves, any electrons' heat and a film's interfaces are left out.", "known_error": "It usually reads low, and it failed its check on films. For about 55 bulk oxide glasses at room temperature, it gave a median 0.8 of the measured value, and 0.65 to 1.1 for eight in ten. About a quarter of those were measured as diffusivities, which we multiplied by our own heat capacities. For 19 oxide and nitride films the median was 0.8 too, but that range was 0.5 to 1.6, and it predicted the changes between one laboratory's films no better than assuming none. In–Zn and In–Ga–Zn oxides read 0.45 to 0.75, and no oxide of Hf or Zr could be checked. Other temperatures are nearly unchecked, and the cold values can be much lower still, as Si₃N₄'s was at 100 K.", "cautions": ["Some of these results are doubtful; see the notes after them."], "at_300_k_w_per_m_k": 0.657, "along_x_y_and_z_at_300_k_w_per_m_k": [0.666, 0.642, 0.663], "by_temperature_w_per_m_k": {"100 K": 0.357, "150 K": 0.468, "200 K": 0.549, "250 K": 0.611, "300 K": 0.657, "400 K": 0.718, "500 K": 0.754, "600 K": 0.776}, "notes_on_the_results": {"cautions": ["In this cell, some interpolated modes away from Γ are imaginary, and are left out."]}}, "dielectric_response": {"method": "Perturbation theory in r²SCAN+rVV10 by our DFT code, on a shifted 2×2×2 mesh, with the ions' part from the harmonic modes at Γ. One soft mode can dominate that part in a cell.", "known_error": "These weren't themselves checked against measurements. In 356 oxide cells both constants were a median 2% above those of a method in VASP, whose static constant erred by about 25% against measured oxides. That one was 1.6 to 1.8 times too high for five of nine films with much La or Zr, and only 0.4 to 0.6 of the four highest measured constants, those of Nb₂O₅, SrTa₂O₆, LaLuO₃ and a bismuth borate.", "electronic_dielectric_constant": 3.99, "static_dielectric_constant": 17.8, "mean_born_charges_e": {"Ba": 2.93, "Ga": 3.33, "O": -2.3, "Ta": 5.66}}, "run_times": ["r²SCAN+rVV10 relaxation, perturbation theory with a field and Allen–Feldman sums in our DFT code (99 atoms): 592 s on 16 vCPUs (AMD EPYC)."]}